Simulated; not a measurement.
{"formula": "Y3Mg", "space_group": "P4/mmm", "property": "a calculation that gave no result", "of": {"calculation": "magnetocrystalline anisotropy", "settings": {"functional": "r2SCAN", "self-consistent": false}}, "method": {"name": "magnetocrystalline anisotropy, for the crystal as relaxed in r²SCAN", "program": "dft"}, "notes": ["The remaining notes are on the crystal's structure and ground state.", "r²SCAN can give a metal moments that are too large, or that the real one lacks, and can choose the wrong order."], "caution": "The crystal's structure or ground state is in some doubt; see the notes after the results.", "structure": {"cell": {"a": 3.735, "c": 8.833}, "sites": [["Y", "1a", 0, 0, 0], ["Y", "2h", 0.5, 0.5, 0.2783], ["Mg", "1b", 0, 0, 0.5]], "relaxed_in": "r²SCAN", "starting_structure": "a calculated one from the Alexandria database"}, "ground_state": {"method": "r²SCAN", "program": "dft", "energy_above_hull_meV_per_atom": 31, "magnetic_order": "ferromagnetic"}, "notes_on_the_results": {"notes": ["The anisotropy is not settled, since the spins' response to spin–orbit coupling could not be solved.", "The remaining notes are on the crystal's structure and ground state.", "In its magnetic order, a distortion shifts atoms by up to 0.03 Å, which is averaged out in the structure that is given."]}, "run_times": {"this_calculation": ["r²SCAN single point with force-theorem magnetic anisotropy, stopped by an error, 2 runs (8 atoms, 250 k-points, spin-polarised): 49 to 69 s each on 16 vCPUs (AMD EPYC)."]}}